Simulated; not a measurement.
{"formula": "Li6OsN4", "space_group": "P4_2/nmc", "property": "Bader charges", "method": {"name": "r²SCAN, with Bader's analysis of the density", "program": "our DFT code", "known_error": "In our tests on over 100 crystals, our DFT code's and VASP's mean charges of an element differed by 0.01 e in the median, and by about 0.3 e at most, in perchlorates, where our DFT code's match a calculation with all the electrons."}, "notes": ["A Bader charge is not an oxidation state: in a salt it's usually smaller, and in an alloy it also counts how the atoms share the space.", "Our own script averages the atoms' charges, and gives any maximum of the density on a bond between two like atoms of a non-metal or metalloid to those atoms.", "The values leave out spin–orbit coupling.", "The remaining notes are on the crystal's structure and ground state.", "With spin–orbit coupling a gap in r²SCAN is usually too narrow, so it needn't be nearer the real one than the gap without.", "The magnetic orders were compared without spin–orbit coupling, which is strong on Os, and can change which is lowest.", "r²SCAN can choose the wrong magnetic order, or give one to a crystal that really has none."], "caution": "The crystal's structure or ground state is in some doubt; see the notes after the results.", "structure": {"origin_choice": 2, "cell": {"a": 6.647, "c": 4.854}, "sites": [["Li", "4d", 0.25, 0.25, 0.155], ["Li", "8f", 0.5358, 0.4642, 0.25], ["Os", "2a", 0.75, 0.25, 0.75], ["N", "8g", 0.25, -0.0038, 0.4414]], "relaxed_in": "r²SCAN", "starting_structure": "a calculated one from the Materials Project"}, "values": {"mean_charges_e": {"Li": 0.87, "Os": 1.58, "N": -1.69}, "mean_basin_volumes_Å3": {"Li": 3.1, "Os": 15.8, "N": 18.3}}, "ground_state": {"method": "r²SCAN", "program": "our DFT code", "energy_above_hull_meV_per_atom": 0, "magnetic_order": "antiferromagnetic"}, "notes_on_the_results": {"notes": ["The remaining notes are on the crystal's structure and ground state.", "Without a U, the gap in r²SCAN of a compound with moments on an open d shell can be several times too narrow."]}, "run_times": {"this_property": ["Our DFT code, r²SCAN single point with Bader charges (44 atoms, 6×6×6 k-mesh, spin-polarised): 51 s on 16 vCPUs (Intel Xeon)."]}}